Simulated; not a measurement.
{"material": "amorphous Zn₇₁Hf₂₉ oxide", "family": "amorphous oxide semiconductors", "design": {"base": "Zn", "second": "Hf", "second_percent": 29, "third": null, "third_percent": 0, "fourth": null, "fourth_percent": 0}, "nominal_atomic_percent": {"Hf": 12.66, "O": 56.33, "Zn": 31.0}, "method": "One cell of this glass, which learned potentials quenched from the melt and DFT then relaxed. One cell's values scatter about the glass's. Springs kept the hot anions from pairing. So fast a quench leaves more disorder than a real glass has, and the composition may really crystallise or unmix. VASP then calculated the cells in r²SCAN+rVV10 at one k-point, without spin. A cell counts as relaxed if no force is over 0.15 eV/Å. A learned potential proposes how the ions follow a strain or a field, and directions in which it slides are pinned. That can leave one cell's modulus a fifth too high. The moduli are Voigt's averages, an upper bound. Neighbours are counted within 1.32 times the cation's usual distance to its three nearest anions, and their means are over the cations. The mean bond length averages each kind of bond's median. The formation energy is from the elements' crystals and molecules, whose runs had their own cutoff and k-meshes, with no correction. The electrons' responses are plain r²SCAN's. ε∞ is from our DFT code, by perturbation theory on a 3×3×3 mesh, with the cells as VASP had relaxed them. The ions' part of κ is VASP's, with Born charges from a finite field at one k-point. The spectrum is VASP's, of independent electrons on a 3×3×3 mesh, with the empty bands raised by HSE06's shift. Tauc's line is fitted where α is 30,000 to 200,000 per cm, and no gap is given where it ends well below the cells' lowest transitions. The index is at 633 nm, from our DFT code's ε∞, with that spectrum's dispersion.", "check_against_measurements": {"summary": "Against measurements on dense films and bulk glasses of oxides and oxynitrides, this method's mean error, and its root-mean-square error in a change, were: density 1% low and 5% (45 cases); Young's modulus 18% low and 21% (29 cases); index 1% high and 3% (34 cases); dielectric constant κ 3% low and 37% (76 cases); Tauc gap 13% low and 23% (31 cases, and 1 with no value). Over amorphous materials of all sorts, they were 1% high and 2% for 50 bond lengths, and 1% high and 13% for 53 coordination numbers. No formation energy or thermal conductivity was compared. Those cases had ε∞ from VASP's finite field at one k-point, so the index and κ with our DFT code's ε∞ haven't been compared with measurements.", "properties": {"density": {"bar": "met", "least_change_taken_as_resolved": "12%"}, "Young's modulus": {"bar": "missed, with an error in a change of 21% (23% among films), against a bar of 11% and 64% for predicting no change", "least_change_taken_as_resolved": "26%"}, "refractive index": {"bar": "missed, with an error in a change of 4.1% among films, against a bar of 3.5% and 19% for predicting no change", "least_change_taken_as_resolved": "7%"}, "dielectric constant κ": {"bar": "missed, with an error in a change of 37% (45% among films), against a bar of 15% and 90% for predicting no change", "least_change_taken_as_resolved": "57%"}, "mean bond length": {"bar": "missed, with an error in a change of 2.7% among films, against a bar of 2% and 22% for predicting no change", "least_change_taken_as_resolved": "4%"}, "mean coordination number": {"bar": "missed, with an error in a change of 13% (15% among films), against a bar of 10% and 69% for predicting no change", "least_change_taken_as_resolved": "17%"}}}, "atoms_in_the_cell": {"Hf": 13, "O": 58, "Zn": 32}, "density_g_per_cm3": 7.041, "youngs_modulus_gpa": 105.578, "mean_coordination": 4.778, "mean_bond_length_angstrom": 2.021, "formation_energy_ev_per_atom": -2.352, "static_dielectric_constant": 15.735, "refractive_index": 2.058, "bulk_modulus_gpa": 114.194, "shear_modulus_gpa": 39.222, "electronic_dielectric_constant": 4.096, "hse06_gap_between_levels_at_gamma_ev": 3.612, "failures": [], "structure_from_the_learned_potential": {"cubic_cell_side_angstrom": 10.832, "positions_angstrom": {"Hf": [[1.933, 1.128, 5.83], [5.551, 7.323, 1.676], [4.29, 4.183, 1.337], [9.383, 6.743, 1.575], [6.351, 7.323, 7.658], [3.503, 2.995, 9.308], [5.037, 1.24, 3.497], [4.058, 10.237, 0.874], [3.807, 5.277, 7.032], [3.198, 8.549, 6.948], [2.081, 7.183, 2.183], [0.887, 8.574, 10.018], [7.651, 1.255, 5.685]], "O": [[3.587, 0.525, 4.717], [3.112, 4.579, 10.455], [10.418, 8.301, 0.727], [1.929, 9.958, 0.543], [2.359, 6.745, 6.67], [5.767, 2.312, 5.232], [7.558, 4.769, 4.204], [5.785, 5.508, 0.839], [0.463, 6.913, 8.972], [4.606, 0.125, 9.897], [6.526, 10.828, 4.53], [0.126, 4.071, 10.287], [9.311, 6.98, 3.495], [6.634, 0.966, 7.581], [2.094, 1.713, 10.098], [1.768, 6.192, 3.941], [10.524, 9.933, 9.186], [9.014, 10.783, 6.433], [1.301, 8.819, 3.282], [2.499, 3.643, 2.154], [7.832, 2.185, 1.442], [7.34, 7.934, 5.939], [3.392, 0.855, 2.135], [9.566, 10.759, 1.849], [7.458, 10.796, 10.557], [7.349, 3.334, 9.714], [5.747, 10.831, 2.001], [1.86, 9.91, 6.381], [2.264, 4.265, 7.996], [4.87, 3.655, 7.908], [3.809, 8.636, 2.192], [0.546, 1.875, 7.317], [7.569, 7.669, 1.117], [0.541, 0.484, 4.459], [2.282, 7.17, 0.117], [2.614, 9.043, 8.875], [9.619, 1.642, 9.561], [5.13, 9.101, 7.315], [5.215, 8.5, 0.016], [5.347, 3.14, 2.771], [6.028, 7.437, 3.61], [8.65, 4.89, 1.174], [0.069, 2.353, 1.677], [3.249, 1.427, 7.582], [1.879, 3.002, 5.193], [8.015, 3.095, 6.823], [7.543, 8.808, 8.532], [3.858, 6.102, 2.312], [10.476, 5.11, 6.005], [10.356, 8.048, 5.993], [8.781, 2.246, 4.31], [3.975, 4.918, 5.017], [3.987, 8.453, 5.018], [7.243, 6.032, 8.878], [5.893, 5.645, 6.499], [4.394, 6.802, 8.273], [4.799, 2.726, 10.831], [0.463, 6.002, 1.677]], "Zn": [[0.514, 2.522, 9.239], [10.829, 6.549, 4.586], [6.832, 4.321, 7.916], [2.821, 0.142, 9.046], [1.885, 1.73, 1.336], [8.054, 1.999, 8.516], [8.979, 4.006, 5.389], [7.368, 8.817, 10.446], [0.381, 9.806, 1.884], [0.324, 9.503, 5.06], [7.636, 3.628, 2.646], [10.247, 0.404, 7.831], [9.309, 3.042, 0.306], [1.43, 5.451, 9.806], [0.374, 6.696, 7.127], [7.647, 6.71, 4.453], [3.012, 9.701, 3.803], [7.652, 0.205, 1.801], [0.862, 3.771, 6.661], [7.321, 5.112, 10.556], [5.926, 9.053, 5.0], [4.992, 1.834, 6.943], [6.518, 1.863, 10.805], [9.461, 0.006, 10.63], [6.025, 10.31, 8.665], [5.824, 4.228, 4.897], [0.733, 4.157, 1.372], [10.155, 1.411, 3.202], [2.358, 4.334, 3.964], [8.785, 8.899, 6.884], [3.799, 7.591, 9.894], [4.181, 6.692, 4.275]]}}, "structure_relaxed_by_dft": {"cubic_cell_side_angstrom": 10.8, "positions_angstrom": {"Hf": [[1.927, 1.128, 5.806], [5.523, 7.332, 1.675], [4.278, 4.201, 1.318], [9.347, 6.736, 1.595], [6.33, 7.302, 7.634], [3.532, 2.933, 9.282], [5.026, 1.251, 3.469], [4.025, 10.22, 0.84], [3.796, 5.239, 7.023], [3.182, 8.516, 6.92], [2.062, 7.173, 2.183], [0.869, 8.537, 9.988], [7.649, 1.25, 5.649]], "O": [[3.612, 0.54, 4.735], [3.144, 4.562, 10.388], [10.424, 8.263, 0.766], [1.917, 9.926, 0.539], [2.342, 6.707, 6.668], [5.776, 2.291, 5.2], [7.543, 4.762, 4.202], [5.768, 5.527, 0.822], [0.421, 6.866, 8.98], [4.561, 0.177, 9.838], [6.555, 0.002, 4.439], [0.097, 4.072, 10.249], [9.286, 6.998, 3.51], [6.639, 0.942, 7.532], [2.075, 1.706, 10.065], [1.784, 6.191, 3.942], [10.457, 9.874, 9.16], [9.013, 10.736, 6.374], [1.301, 8.794, 3.288], [2.481, 3.635, 2.108], [7.804, 2.161, 1.472], [7.313, 7.928, 5.924], [3.356, 0.833, 2.161], [9.519, 10.704, 1.85], [7.427, 10.774, 10.509], [7.375, 3.309, 9.717], [5.706, 0.014, 1.955], [1.837, 9.891, 6.383], [2.267, 4.211, 7.979], [4.887, 3.622, 7.883], [3.803, 8.619, 2.172], [0.556, 1.857, 7.291], [7.544, 7.679, 1.148], [0.555, 0.472, 4.418], [2.268, 7.135, 0.124], [2.59, 9.002, 8.851], [9.604, 1.619, 9.514], [5.109, 9.074, 7.311], [5.202, 8.516, 10.796], [5.314, 3.169, 2.783], [6.001, 7.424, 3.602], [8.618, 4.88, 1.2], [0.048, 2.327, 1.651], [3.234, 1.431, 7.549], [1.842, 2.984, 5.135], [7.992, 3.078, 6.801], [7.533, 8.768, 8.514], [3.84, 6.092, 2.308], [10.449, 5.097, 5.993], [10.328, 8.016, 5.997], [8.777, 2.267, 4.295], [3.946, 4.884, 5.013], [3.967, 8.445, 5.002], [7.243, 6.006, 8.841], [5.868, 5.643, 6.459], [4.382, 6.778, 8.244], [4.806, 2.708, 0.029], [0.449, 5.972, 1.707]], "Zn": [[0.511, 2.535, 9.193], [0.016, 6.549, 4.581], [6.829, 4.302, 7.891], [2.764, 0.133, 8.99], [1.876, 1.734, 1.329], [8.033, 1.98, 8.486], [8.961, 4.007, 5.382], [7.34, 8.797, 10.42], [0.387, 9.796, 1.904], [0.311, 9.471, 5.053], [7.65, 3.626, 2.651], [10.22, 0.385, 7.804], [9.244, 3.037, 0.273], [1.448, 5.422, 9.795], [0.358, 6.656, 7.134], [7.617, 6.698, 4.453], [3.008, 9.708, 3.768], [7.618, 0.177, 1.848], [0.865, 3.753, 6.637], [7.312, 5.11, 10.525], [5.915, 9.04, 4.96], [4.987, 1.802, 6.896], [6.506, 1.824, 10.796], [9.433, 0.02, 10.618], [6.007, 10.285, 8.651], [5.798, 4.214, 4.852], [0.686, 4.134, 1.365], [10.128, 1.407, 3.19], [2.348, 4.319, 3.923], [8.764, 8.869, 6.884], [3.786, 7.57, 9.861], [4.147, 6.666, 4.276]]}}, "run_times": ["r²SCAN response to a field in our DFT code, 4 runs (101 to 103 atoms): 34 to 35 s each on one H100."]}